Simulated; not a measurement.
{"formula": "Co5As2", "space_group": "P6_3cm", "property": "electric field gradients and quadrupole couplings", "method": {"name": "r²SCAN", "program": "dft", "known_error": "In our tests on 74 crystals, none a known magnet or with a U, 83 quadrupole couplings lay typically 10% from the measured ones, but small ones can be far off, and in four salts with nearly degenerate d orbitals Fe's Mössbauer splittings were mostly 1.6 to 3 times too large."}, "notes": ["The gradients are for atoms at rest. Vzz is the tensor's principal value of largest size. A coupling is the size of eQVzz/h, for the isotope's tabulated quadrupole moment Q (Stone, IAEA, INDC(NDS)-0833, 2021). A site's number counts its element's sites in the structure's order.", "The gradients are those of the magnetic state, whose order, uneven filling of the orbitals or slight distortion can give a site a gradient or an asymmetry that the structure's symmetry forbids. Where it makes a site's atoms differ, the largest is given. An NQR line leaves out the hyperfine field of that order, which would split it.", "The remaining notes are on the crystal's structure and ground state.", "r²SCAN puts the magnetic metals Cr, Fe and Co too low in energy beside many of their compounds, so one that has been made can seem unstable, most of all where that element is among its competing phases.", "r²SCAN can give a metal moments that are too large, or that the real one lacks, and can choose the wrong order."], "caution": "Some of these results are doubtful; see the notes after them.", "values": {"sites": {"Co1": {"Vzz_1e21_V_per_m2": 0.6, "asymmetry": 0.0, "isotope": "59Co", "quadrupole_coupling_size_MHz": 6.09, "highest_NQR_line_MHz": 1.31}, "Co2": {"Vzz_1e21_V_per_m2": 0.35, "asymmetry": 0.0, "isotope": "59Co", "quadrupole_coupling_size_MHz": 3.53, "highest_NQR_line_MHz": 0.757}, "Co3": {"Vzz_1e21_V_per_m2": -2.93, "asymmetry": 0.92, "isotope": "59Co", "quadrupole_coupling_size_MHz": 29.8, "highest_NQR_line_MHz": 5.8}, "Co4": {"Vzz_1e21_V_per_m2": -0.88, "asymmetry": 0.02, "isotope": "59Co", "quadrupole_coupling_size_MHz": 8.94, "highest_NQR_line_MHz": 1.91}, "Co5": {"Vzz_1e21_V_per_m2": -4.32, "asymmetry": 0.19, "isotope": "59Co", "quadrupole_coupling_size_MHz": 43.9, "highest_NQR_line_MHz": 9.37}, "Co6": {"Vzz_1e21_V_per_m2": 2.89, "asymmetry": 0.04, "isotope": "59Co", "quadrupole_coupling_size_MHz": 29.4, "highest_NQR_line_MHz": 6.3}, "As1": {"Vzz_1e21_V_per_m2": 3.5, "asymmetry": 0.0, "Vzz_axis": "along c (towards a neighbouring Co)", "isotope": "75As", "quadrupole_coupling_size_MHz": 26.3, "highest_NQR_line_MHz": 13.2}, "As2": {"Vzz_1e21_V_per_m2": 9.19, "asymmetry": 0.0, "Vzz_axis": "along c (towards a neighbouring Co)", "isotope": "75As", "quadrupole_coupling_size_MHz": 69.1, "highest_NQR_line_MHz": 34.6}, "As3": {"Vzz_1e21_V_per_m2": -4.46, "asymmetry": 0.08, "Vzz_axis": "at 19° to its shortest bond (to Co)", "isotope": "75As", "quadrupole_coupling_size_MHz": 33.5, "highest_NQR_line_MHz": 16.8}}}, "structure": {"cell": {"a": 6.76, "c": 12.276}, "sites": [["Co", "2a", 0, 0, 0], ["Co", "4b", "1/3", "2/3", 0.1378], ["Co", "6c", 0.2717, 0, 0.1706], ["Co", "6c", 0.3133, 0, 0.3741], ["Co", "6c", 0.3669, 0, 0.9738], ["Co", "6c", 0.362, 0, 0.7675], ["As", "2a", 0, 0, 0.3049], ["As", "4b", "1/3", "2/3", 0.3346], ["As", "6c", 0.3311, 0, 0.5677]], "relaxed_in": "r²SCAN", "starting_structure": "a calculated one from the Materials Project"}, "ground_state": {"method": "r²SCAN", "program": "dft", "energy_above_hull_meV_per_atom": 134, "magnetic_order": "ferromagnetic"}, "notes_on_the_results": {"notes": ["By Löwdin's projections, As1's p orbital along the axis of Vzz holds 1.26 electrons, and the two across it 1.29 each on average; As2's p orbital along the axis of Vzz holds 1.21 electrons, and the two across it 1.30 each on average; As3's p orbital along the axis of Vzz holds 1.32 electrons, and the two across it 1.30 each on average. These counts move charge from anions to cations, so they compare only between sites with like neighbours, and to about 0.03 electron. In our tests an imbalance of under 0.2 electron followed the gradient poorly.", "At Co1, Co2, Co3, Co4, Co5 and Co6, a coarser mesh of k-points may change the gradient by up to a quarter, or by 0.04 × 10²¹ V/m² where it is small.", "Where the asymmetry is near 1, Vzz's sign and axis say little."]}, "run_times": {"this_property": ["r²SCAN single point with electric field gradients, 2 runs (42 atoms, spin-polarised): 5.3 min (144 k-points) and 8.5 min (320 k-points) on 16 vCPUs (AMD EPYC).", "r²SCAN single point (42 atoms, 256 k-points, spin-polarised): 9.3 min on 16 vCPUs (AMD EPYC).", "Together these used 6.2 vCPU-hours."]}}